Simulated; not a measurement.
{"material": "amorphous SiO₂/largely crystalline HfO₂ with an oxide layer of 50% Ge and 50% Ho", "family": "dipole layers between amorphous silica and largely crystalline hafnia", "design": {"dopant": "Ho", "codopant": "Ge", "share": 50}, "added_cations_1e14_per_cm2": {"Ge": 3.63, "Ho": 3.63}, "method": "Learned potentials made this structure. NEP89 quenched the two films, and PET-MAD relaxed them, and then, with every mass set to 25 u, melted the middle of the stack at 5000 K, held it at 3200 K for 4.5 ps, cooled it to 1400 K in 9 ps and then to 100 K, and relaxed it. r²SCAN in our DFT code at 500 eV (PAW, Γ point, dipole correction) then relaxed it for up to 12 steps, towards 0.12 eV/Å. Atoms tagged 0 stayed where the potentials put them, and those tagged 2 moved as one body. The undoped stacks' and crystalline oxides' values were calculated beforehand in our DFT code, with the same PAW files. A threshold shift is the vacuum step of a blank, which is the same stack with a layer of HfO₂, less this stack's. The learned potential is poor for open 4f shells, so it melted Y in place of Ho, and only the DFT relaxation tells the two apart. There Ho is trivalent, with its 4f electrons held in the core, so their levels are left out of the gap.", "check_against_measurements": "This method missed its check: for six elements, differences between mean shifts were 0.32 V off, where 0.25 was allowed and predicting no change gives 0.44. That supports a large change's direction, and not its size. The other quantities are unchecked. No measured shift was compared for Ge. No measured shift was compared for Ho.", "limits": "There is no silicon channel, gate metal or fixed charge, and the layer was put at the interface by hand. The potentials have no explicit long-range electrostatics. PET-MAD's energies favour large dipoles more than r²SCAN's do, so it probably exaggerates differences between layers. The slab's free faces can set its gap. The melt's height is fixed by an assumed volume for each oxide, which the added thickness mostly repeats.", "note": "This is one small glass. Its step scatters from glass to glass by 0.6 to 1.2 V, depending on the layer, so only the mean of many is a prediction. A state's shares are as our DFT code divides it among the atoms, and another division would give other shares.", "caution": "Some of these results are doubtful; see the notes after them.", "zero_of_the_shifts": "The blank only adds HfO₂ to HfO₂, which should shift nothing, yet its vacuum step lies 0.26 ± 0.05 V from that of the stack with no layer, for an unknown cause. So the zero of these shifts is unsure by about that much, and those from the blank were mostly more negative than the measured ones. This layer's mean shift is negative from the blank and positive from the stack with no layer, so the calculation doesn't show which way it moves a threshold.", "threshold_shift_of_all_cells_V": {"mean": -0.225, "standard_error": 0.069, "cells": 126, "mean_from_the_stack_with_no_layer": 0.033}, "r2SCAN": {"vacuum_step_hafnia_less_silica_eV": -1.229, "slab_gap_eV": 4.026, "highest_filled_state_shares": {"O": 0.95, "Si": 0.01, "Hf": 0.02, "Ge": 0.0, "Ho": 0.01}, "lowest_empty_state_shares": {"O": 0.56, "Si": 0.03, "Hf": 0.29, "Ge": 0.1, "Ho": 0.03}, "threshold_shift_V": -0.166, "largest_force_left_eV_per_angstrom": 0.112, "dopants": {"Ge": {"effective_coordination_number": 3.93, "oxygen_bond_angstrom": 1.745, "share_of_its_oxygens_on_Si": 0.62, "share_of_its_oxygens_on_Hf": 0.38}, "Ho": {"effective_coordination_number": 5.13, "oxygen_bond_angstrom": 2.231, "share_of_its_oxygens_on_Si": 0.58, "share_of_its_oxygens_on_Hf": 0.42}}, "Si_O_Si_bridges": 39, "oxygens_on_one_Si": 18, "O_O_bonds": 0}, "structure_from_the_learned_potentials": {"cell_angstrom": [10.5, 10.5, 29.0], "elements": "O O Si O Si O O O O O Si Si O O O O O O O Si O O Si O O O O O Si O O O O Si O Si O Si O O Si O O O Si O O O Si O Si Si Si Si Si O O O O O O O O O Si Si Si Si O Si O Si O O O Hf O O O O O O O Hf Hf O O O O O Hf Hf O O O O O O Hf Hf O O Hf O Hf O O Hf Hf O Hf Hf O O Hf O Hf O O Hf O O O O O O Hf O Hf O O Hf O O O Hf O Hf Hf O O Hf Hf O Ge Ho O O O O O Ge O O Ho O O Ge O O Ho Ge Ho O O O", "tags": "1110110010000111110001001100101010111010100110110100000000110000011111112122121211122221112122111121111112211221122212222121222211221112112221121111111111111111111111", "positions_angstrom": [[2.284, 3.506, 12.027], [10.233, 4.73, 9.523], [1.458, 0.711, 9.333], [2.556, 7.418, 8.654], [8.715, 2.423, 12.267], [6.179, 5.813, 11.751], [2.048, 0.667, 7.827], [3.734, 3.728, 5.894], [1.316, 9.623, 9.763], [0.396, 8.59, 7.61], [4.088, 7.032, 8.304], [5.14, 9.681, 6.775], [4.251, 5.845, 7.216], [10.193, 2.994, 12.08], [5.825, 10.444, 12.495], [7.537, 3.494, 12.47], [0.157, 7.306, 9.847], [0.917, 5.652, 11.685], [7.866, 5.01, 7.505], [4.957, 4.532, 6.578], [5.914, 10.472, 7.976], [8.367, 10.431, 9.078], [1.022, 4.642, 8.467], [4.654, 8.32, 7.514], [8.66, 1.322, 13.473], [6.604, 8.986, 10.21], [7.579, 8.41, 7.805], [7.849, 2.363, 8.244], [6.623, 5.338, 15.329], [9.134, 9.117, 5.733], [10.211, 1.26, 16.127], [1.551, 3.405, 7.556], [7.279, 4.327, 9.838], [1.189, 8.236, 8.958], [8.887, 9.636, 14.974], [10.203, 5.97, 10.643], [4.88, 0.5, 16.909], [7.139, 3.821, 8.324], [3.57, 5.721, 11.676], [9.204, 5.132, 5.362], [2.272, 4.913, 11.191], [6.347, 9.361, 5.699], [3.873, 10.435, 6.102], [2.26, 4.821, 9.556], [4.958, 9.269, 13.154], [7.524, 7.031, 5.618], [7.334, 7.965, 12.79], [10.441, 1.476, 9.201], [2.306, 0.413, 6.244], [2.466, 1.376, 10.341], [7.704, 5.474, 5.956], [7.001, 9.549, 8.8], [0.225, 5.644, 5.749], [2.143, 3.384, 6.014], [7.676, 8.526, 6.18], [5.615, 3.677, 7.795], [6.231, 4.824, 5.55], [2.024, 1.841, 5.51], [4.874, 6.758, 9.685], [8.364, 1.614, 10.876], [0.423, 7.21, 5.293], [0.58, 5.734, 7.343], [1.295, 9.807, 5.578], [1.266, 4.502, 5.185], [0.193, 8.676, 6.018], [4.784, 6.686, 11.291], [7.61, 6.448, 12.57], [8.824, 1.456, 9.26], [8.831, 6.084, 11.531], [10.063, 8.802, 14.091], [1.56, 1.276, 12.997], [1.072, 2.858, 12.931], [9.113, 7.193, 21.981], [1.69, 5.512, 16.276], [7.363, 9.945, 23.754], [5.616, 8.656, 23.374], [0.398, 9.307, 19.723], [2.118, 4.673, 21.791], [2.138, 6.902, 18.289], [3.867, 2.263, 23.813], [2.507, 0.872, 15.656], [3.791, 3.999, 19.476], [0.873, 3.466, 14.358], [9.12, 3.414, 23.379], [0.365, 0.829, 22.28], [5.621, 4.664, 21.794], [0.369, 2.263, 23.808], [3.492, 9.214, 19.075], [0.369, 6.722, 20.266], [6.131, 9.92, 19.165], [9.114, 8.657, 23.373], [9.378, 7.926, 19.628], [3.861, 9.947, 23.749], [7.365, 7.505, 23.801], [1.352, 3.819, 18.456], [9.892, 7.28, 17.783], [7.403, 7.41, 19.862], [9.785, 9.007, 12.564], [7.365, 6.074, 22.274], [6.978, 0.79, 18.104], [7.316, 1.478, 20.23], [3.928, 6.922, 20.232], [3.13, 10.168, 17.349], [1.96, 1.214, 18.194], [2.142, 7.975, 19.95], [3.862, 7.507, 23.8], [3.865, 4.702, 23.746], [2.237, 2.461, 19.779], [10.457, 0.261, 18.31], [0.361, 9.948, 23.745], [3.864, 6.076, 22.274], [5.543, 8.138, 19.446], [7.332, 4.06, 19.872], [7.369, 2.261, 23.815], [3.866, 0.829, 22.286], [0.367, 4.704, 23.742], [2.809, 4.996, 17.89], [5.619, 9.915, 21.796], [2.116, 7.195, 21.976], [5.62, 3.411, 23.381], [2.118, 1.943, 21.992], [0.31, 1.632, 20.156], [5.615, 7.189, 21.984], [3.944, 1.536, 20.249], [2.113, 9.919, 21.79], [9.118, 4.668, 21.791], [2.118, 3.415, 23.377], [5.618, 1.94, 21.999], [5.01, 2.338, 15.849], [5.906, 2.486, 18.148], [9.116, 1.944, 21.995], [7.367, 0.826, 22.287], [1.106, 9.431, 17.219], [4.984, 3.151, 11.049], [6.327, 3.783, 15.47], [2.114, 8.659, 23.37], [5.689, 7.908, 17.399], [5.538, 3.057, 19.972], [0.364, 6.078, 22.269], [7.37, 4.701, 23.749], [9.109, 9.918, 21.794], [8.801, 2.804, 20.003], [1.089, 7.408, 16.532], [0.366, 7.508, 23.796], [2.136, 0.098, 14.168], [3.906, 1.57, 11.993], [7.48, 6.025, 16.476], [3.168, 8.3, 16.165], [4.361, 2.104, 14.066], [7.486, 5.644, 13.948], [10.026, 7.465, 15.062], [4.808, 7.727, 15.876], [7.252, 1.072, 16.032], [8.699, 9.646, 18.149], [8.236, 7.95, 16.519], [5.106, 6.106, 15.295], [1.099, 9.245, 14.464], [8.765, 0.901, 15.222], [5.437, 8.827, 14.653], [8.931, 1.817, 18.311], [7.862, 9.763, 11.766], [6.386, 4.012, 11.27], [1.394, 2.821, 16.256], [3.527, 3.484, 16.67], [3.452, 9.972, 13.2], [4.669, 7.992, 12.173]]}, "structure_after_r2SCAN": {"cell_angstrom": [10.5, 10.5, 29.0], "elements": "O O Si O Si O O O O O Si Si O O O O O O O Si O O Si O O O O O Si O O O O Si O Si O Si O O Si O O O Si O O O Si O Si Si Si Si Si O O O O O O O O O Si Si Si Si O Si O Si O O O Hf O O O O O O O Hf Hf O O O O O Hf Hf O O O O O O Hf Hf O O Hf O Hf O O Hf Hf O Hf Hf O O Hf O Hf O O Hf O O O O O O Hf O Hf O O Hf O O O Hf O Hf Hf O O Hf Hf O Ge Ho O O O O O Ge O O Ho O O Ge O O Ho Ge Ho O O O", "tags": "1110110010000111110001001100101010111010100110110100000000110000011111112122121211122221112122111121111112211221122212222121222211221112112221121111111111111111111111", "positions_angstrom": [[2.316, 3.552, 11.99], [10.235, 4.737, 9.525], [1.455, 0.709, 9.331], [2.556, 7.418, 8.654], [8.728, 2.558, 12.216], [6.198, 5.919, 11.724], [2.048, 0.667, 7.827], [3.734, 3.728, 5.894], [1.336, 9.624, 9.761], [0.396, 8.59, 7.61], [4.088, 7.032, 8.304], [5.14, 9.681, 6.775], [4.251, 5.845, 7.216], [10.216, 3.066, 11.95], [5.761, 10.554, 12.371], [7.582, 3.658, 12.448], [0.148, 7.32, 9.834], [0.931, 5.688, 11.667], [7.866, 5.01, 7.505], [4.957, 4.532, 6.578], [5.914, 10.472, 7.976], [8.332, 10.452, 9.158], [1.022, 4.642, 8.467], [4.654, 8.32, 7.514], [8.662, 1.505, 13.442], [6.587, 8.97, 10.197], [7.579, 8.41, 7.805], [7.849, 2.363, 8.244], [6.543, 5.592, 15.326], [9.134, 9.117, 5.733], [10.139, 1.437, 16.091], [1.551, 3.405, 7.556], [7.287, 4.365, 9.822], [1.189, 8.236, 8.958], [8.79, 9.854, 14.913], [10.206, 5.988, 10.635], [4.85, 0.803, 16.878], [7.139, 3.821, 8.324], [3.578, 5.793, 11.666], [9.204, 5.132, 5.362], [2.295, 4.966, 11.175], [6.347, 9.361, 5.699], [3.873, 10.435, 6.102], [2.266, 4.848, 9.542], [4.93, 9.384, 13.088], [7.524, 7.031, 5.618], [7.383, 8.11, 12.711], [10.431, 1.454, 9.197], [2.306, 0.413, 6.244], [2.453, 1.41, 10.318], [7.704, 5.474, 5.956], [7.001, 9.549, 8.8], [0.225, 5.644, 5.749], [2.143, 3.384, 6.014], [7.676, 8.526, 6.18], [5.615, 3.677, 7.795], [6.231, 4.824, 5.55], [2.024, 1.841, 5.51], [4.888, 6.776, 9.673], [8.329, 1.718, 10.857], [0.423, 7.21, 5.293], [0.58, 5.734, 7.343], [1.295, 9.807, 5.578], [1.266, 4.502, 5.185], [0.193, 8.676, 6.018], [4.791, 6.762, 11.276], [7.622, 6.578, 12.541], [8.82, 1.48, 9.269], [8.845, 6.14, 11.537], [9.946, 9.008, 14.019], [1.512, 1.338, 12.933], [1.063, 2.924, 12.849], [8.988, 7.94, 21.847], [1.733, 6.027, 15.926], [7.238, 10.693, 23.621], [5.491, 9.404, 23.241], [0.245, 9.737, 19.692], [1.993, 5.42, 21.658], [2.078, 7.214, 18.101], [3.742, 3.01, 23.68], [2.432, 1.074, 15.549], [3.699, 4.513, 19.19], [0.802, 3.58, 14.246], [8.994, 4.162, 23.246], [0.24, 1.576, 22.147], [5.496, 5.412, 21.661], [0.244, 3.01, 23.674], [3.455, 9.614, 19.014], [0.256, 7.174, 20.096], [6.12, 10.259, 19.148], [8.989, 9.405, 23.24], [9.237, 8.348, 19.484], [3.736, 10.694, 23.615], [7.24, 8.253, 23.668], [1.292, 4.196, 18.096], [9.796, 7.64, 17.648], [7.292, 7.717, 19.858], [9.764, 9.289, 12.492], [7.24, 6.821, 22.141], [6.849, 1.157, 18.041], [7.17, 2.014, 20.084], [3.788, 7.36, 20.101], [3.076, 10.522, 17.3], [1.855, 1.582, 18.09], [2.007, 8.359, 19.71], [3.737, 8.255, 23.667], [3.74, 5.45, 23.613], [2.135, 2.977, 19.574], [10.353, 0.627, 18.248], [0.236, 10.696, 23.612], [3.738, 6.823, 22.141], [5.446, 8.51, 19.422], [7.238, 4.551, 19.642], [7.244, 3.008, 23.682], [3.741, 1.576, 22.153], [0.242, 5.451, 23.609], [2.762, 5.358, 17.495], [5.494, 10.663, 21.663], [1.991, 7.943, 21.843], [5.494, 4.158, 23.248], [1.993, 2.69, 21.859], [0.201, 2.208, 20.002], [5.49, 7.937, 21.851], [3.834, 2.107, 20.087], [1.988, 10.666, 21.657], [8.992, 5.415, 21.658], [1.993, 4.162, 23.243], [5.493, 2.687, 21.866], [4.952, 2.58, 15.722], [5.783, 2.868, 17.994], [8.991, 2.691, 21.862], [7.242, 1.574, 22.154], [1.088, 9.732, 17.268], [5.003, 3.238, 11.04], [6.23, 4.04, 15.372], [1.989, 9.407, 23.237], [5.666, 8.246, 17.362], [5.443, 3.608, 19.765], [0.239, 6.825, 22.136], [7.245, 5.449, 23.616], [8.984, 10.666, 21.661], [8.692, 3.292, 19.788], [0.995, 7.808, 16.368], [0.241, 8.255, 23.663], [2.097, 0.188, 14.115], [3.912, 1.646, 11.92], [7.401, 6.256, 16.48], [3.163, 8.71, 16.082], [4.351, 2.199, 13.95], [7.421, 5.862, 13.953], [9.842, 7.668, 14.954], [4.768, 8.032, 15.863], [7.177, 1.346, 15.953], [8.615, 9.96, 18.052], [8.128, 8.2, 16.432], [5.01, 6.362, 15.367], [1.002, 9.374, 14.503], [8.691, 1.113, 15.178], [5.485, 9.003, 14.576], [8.808, 2.153, 18.189], [7.807, 9.91, 11.682], [6.396, 4.116, 11.262], [1.325, 2.957, 16.139], [3.414, 3.715, 16.404], [3.407, 10.036, 13.17], [4.662, 8.073, 12.153]]}, "notes_on_the_results": {"known_limit": "Where our DFT code holds a lanthanide's 4f shell in the core, it uses pslibrary's PAW files with an added f projector. That projector was set by agreement with VASP, so a repeat in VASP isn't wholly independent. "}, "run_times": ["melt and quench of 2 cells with the learned potential PET-MAD, 64 runs (166 atoms): 2,345 to 5,804 s each on 4 vCPUs (AMD EPYC, Intel Xeon).", "r²SCAN relaxation in our DFT code, 127 runs (166 atoms): 104 to 1,293 s each on 16 vCPUs (AMD EPYC, Intel Xeon).", "HSE06 single point in our DFT code, 4 runs (166 atoms): 643 to 992 s each on 16 vCPUs (AMD EPYC)."]}